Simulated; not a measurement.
{"material": "amorphous SiO₂/largely crystalline HfO₂ with an oxide layer of 75% Lu and 25% Ho", "family": "dipole layers between amorphous silica and largely crystalline hafnia", "design": {"dopant": "Ho", "codopant": "Lu", "share": 75}, "added_cations_1e14_per_cm2": {"Ho": 1.81, "Lu": 5.44}, "method": "Learned potentials made this structure. NEP89 quenched the two films, and PET-MAD relaxed them, and then, with every mass set to 25 u, melted the middle of the stack at 5000 K, held it at 3200 K for 4.5 ps, cooled it to 1400 K in 9 ps and then to 100 K, and relaxed it. r²SCAN in our DFT code at 500 eV (PAW, Γ point, dipole correction) then relaxed it for up to 12 steps, towards 0.12 eV/Å. Atoms tagged 0 stayed where the potentials put them, and those tagged 2 moved as one body. The undoped stacks' and crystalline oxides' values were calculated beforehand in our DFT code, with the same PAW files. A threshold shift is the vacuum step of a blank, which is the same stack with a layer of HfO₂, less this stack's. The learned potential is poor for open 4f shells, so it melted Y in place of Ho, and only the DFT relaxation tells the two apart. There Ho is trivalent, with its 4f electrons held in the core, so their levels are left out of the gap.", "check_against_measurements": "This method missed its check: for six elements, differences between mean shifts were 0.32 V off, where 0.25 was allowed and predicting no change gives 0.44. That supports a large change's direction, and not its size. The other quantities are unchecked. No measured shift was compared for Ho. No measured shift was compared for Lu.", "limits": "There is no silicon channel, gate metal or fixed charge, and the layer was put at the interface by hand. The potentials have no explicit long-range electrostatics. PET-MAD's energies favour large dipoles more than r²SCAN's do, so it probably exaggerates differences between layers. The slab's free faces can set its gap. The melt's height is fixed by an assumed volume for each oxide, which the added thickness mostly repeats.", "note": "This is one small glass. Its step scatters from glass to glass by 0.6 to 1.2 V, depending on the layer, so only the mean of many is a prediction. A state's shares are as our DFT code divides it among the atoms, and another division would give other shares.", "caution": "Some of these results are doubtful; see the notes after them.", "zero_of_the_shifts": "The blank only adds HfO₂ to HfO₂, which should shift nothing, yet its vacuum step lies 0.26 ± 0.05 V from that of the stack with no layer, for an unknown cause. So the zero of these shifts is unsure by about that much, and those from the blank were mostly more negative than the measured ones. This layer's mean shift is negative from the blank and positive from the stack with no layer, so the calculation doesn't show which way it moves a threshold.", "threshold_shift_of_all_cells_V": {"mean": -0.136, "standard_error": 0.077, "cells": 128, "mean_from_the_stack_with_no_layer": 0.129}, "r2SCAN": {"vacuum_step_hafnia_less_silica_eV": -1.961, "slab_gap_eV": 3.751, "highest_filled_state_shares": {"O": 0.88, "Si": 0.03, "Hf": 0.0, "Ho": 0.0, "Lu": 0.08}, "lowest_empty_state_shares": {"O": 0.39, "Si": 0.0, "Hf": 0.6, "Ho": 0.0, "Lu": 0.0}, "threshold_shift_V": 0.271, "largest_force_left_eV_per_angstrom": 0.095, "dopants": {"Ho": {"effective_coordination_number": 5.93, "oxygen_bond_angstrom": 2.287, "share_of_its_oxygens_on_Si": 0.18, "share_of_its_oxygens_on_Hf": 0.73}, "Lu": {"effective_coordination_number": 5.7, "oxygen_bond_angstrom": 2.244, "share_of_its_oxygens_on_Si": 0.39, "share_of_its_oxygens_on_Hf": 0.68}}, "Si_O_Si_bridges": 42, "oxygens_on_one_Si": 12, "O_O_bonds": 0}, "structure_from_the_learned_potentials": {"cell_angstrom": [10.5, 10.5, 29.0], "elements": "O O O O O O O O O Si O O Si Si O Si Si Si O O O O O O O Si O O O O O Si O O O O O O O O O O Si Si Si O Si O O O Si O O O Si Si O O Si Si Si O Si O Si Si O O Si O Si Si O Hf O O O O O O O Hf Hf O O O Hf Hf O Hf O O O Hf Hf O Hf O O O Hf O O O O O O Hf O O O O Hf O O Hf O Hf Hf O O O O Hf O Hf O O O O O Hf O Hf Hf O Hf Hf O Hf O Hf O O O O O O Ho Lu O Lu O Lu O O O Lu Lu O Lu Ho O O", "tags": "10010001001010111010110111011000110111100011001000000010111011111011000022212112122111212112221111111212121121222111112212211211122222122122212211111111111111111111", "positions_angstrom": [[2.561, 2.624, 10.22], [7.977, 2.748, 6.929], [0.426, 9.484, 7.511], [9.233, 0.723, 14.375], [2.584, 2.646, 5.801], [4.185, 0.449, 6.262], [9.515, 9.741, 5.324], [1.393, 5.796, 9.818], [2.039, 4.202, 7.828], [7.746, 1.691, 8.124], [4.25, 10.496, 13.131], [6.371, 1.012, 7.668], [2.409, 1.145, 9.558], [0.568, 9.525, 5.885], [4.388, 6.421, 12.416], [5.383, 5.245, 9.722], [0.046, 5.487, 10.778], [9.56, 9.828, 8.299], [6.429, 10.453, 10.395], [1.297, 8.131, 5.387], [9.013, 5.856, 10.15], [3.806, 0.37, 9.847], [8.597, 4.931, 5.687], [0.275, 9.681, 12.345], [7.518, 2.178, 9.656], [1.798, 3.223, 11.519], [0.085, 3.268, 6.299], [6.363, 8.116, 12.697], [6.052, 6.576, 10.418], [8.351, 9.051, 7.544], [9.152, 0.88, 8.129], [5.559, 10.349, 6.92], [5.204, 4.108, 13.585], [0.128, 6.161, 12.212], [2.138, 6.81, 7.563], [1.05, 0.545, 10.204], [9.634, 9.407, 9.852], [6.909, 1.859, 12.302], [0.34, 3.846, 11.108], [9.245, 4.48, 8.271], [2.243, 1.184, 7.954], [7.773, 6.522, 7.638], [6.393, 8.153, 14.319], [3.919, 9.803, 14.533], [9.147, 3.828, 6.763], [1.614, 5.299, 5.505], [4.35, 4.764, 12.382], [8.038, 7.598, 5.302], [1.598, 0.23, 5.552], [6.657, 4.666, 8.898], [1.607, 3.85, 6.309], [4.051, 5.562, 8.821], [10.165, 6.702, 6.667], [6.602, 9.758, 5.781], [7.403, 1.161, 10.917], [1.216, 6.734, 6.228], [1.642, 2.005, 12.603], [7.002, 6.779, 14.921], [5.033, 9.823, 9.747], [2.69, 1.112, 6.384], [5.356, 7.465, 11.592], [2.785, 4.301, 12.272], [10.303, 10.356, 11.011], [4.613, 8.608, 10.734], [1.533, 2.318, 14.227], [8.066, 5.465, 8.819], [4.994, 4.275, 10.953], [9.002, 0.897, 11.387], [8.619, 6.443, 6.266], [5.19, 9.317, 8.152], [2.451, 5.576, 8.576], [8.099, 9.102, 5.932], [5.369, 3.925, 21.881], [3.899, 7.426, 23.268], [2.603, 2.179, 23.643], [1.566, 5.702, 19.908], [5.046, 9.176, 23.694], [7.037, 5.75, 19.935], [1.446, 5.793, 15.634], [7.898, 3.927, 21.691], [9.599, 4.234, 18.735], [6.485, 5.676, 22.172], [1.234, 2.179, 22.168], [6.62, 2.179, 20.029], [9.121, 2.022, 19.847], [9.04, 5.622, 16.143], [1.236, 9.178, 22.166], [8.628, 2.399, 13.477], [10.297, 2.176, 23.695], [0.225, 9.137, 18.249], [9.927, 7.702, 14.715], [2.604, 9.18, 23.641], [2.602, 5.682, 23.642], [3.899, 0.426, 23.271], [7.809, 3.809, 19.478], [1.099, 0.548, 18.148], [2.75, 3.831, 19.548], [9.562, 9.521, 16.59], [4.864, 8.421, 14.865], [1.418, 2.211, 20.114], [2.754, 0.35, 19.535], [2.649, 7.428, 21.684], [9.486, 7.339, 18.158], [5.044, 5.675, 23.694], [1.433, 9.095, 19.984], [7.853, 5.678, 23.647], [3.509, 10.302, 17.755], [8.585, 7.588, 16.113], [0.119, 3.928, 21.882], [6.705, 9.188, 20.024], [0.12, 7.428, 21.881], [10.297, 9.177, 23.694], [9.15, 7.427, 23.274], [7.104, 2.177, 14.967], [8.338, 4.307, 13.787], [5.569, 5.818, 18.066], [3.035, 2.748, 14.758], [8.098, 0.574, 16.058], [3.898, 3.925, 23.272], [7.899, 0.427, 21.689], [6.936, 0.182, 17.759], [7.855, 2.179, 23.648], [7.9, 7.426, 21.689], [0.028, 2.371, 18.482], [9.192, 9.456, 19.524], [6.486, 2.178, 22.174], [4.114, 5.336, 19.371], [4.913, 5.502, 16.246], [3.648, 2.148, 18.87], [2.648, 0.428, 21.685], [5.371, 0.428, 21.882], [9.151, 0.426, 23.272], [0.12, 0.427, 21.878], [1.234, 5.679, 22.168], [2.834, 7.434, 19.519], [5.045, 2.176, 23.698], [6.487, 9.177, 22.171], [7.8, 0.54, 19.577], [5.373, 7.426, 21.88], [9.149, 3.927, 23.275], [7.854, 9.18, 23.646], [8.007, 7.657, 19.555], [2.646, 3.928, 21.687], [10.296, 5.678, 23.696], [9.176, 1.764, 17.162], [1.608, 7.627, 17.818], [2.504, 9.053, 14.891], [7.334, 9.219, 15.117], [3.152, 7.015, 15.914], [2.931, 1.558, 16.669], [4.482, 0.526, 15.521], [0.351, 9.648, 14.389], [6.834, 4.24, 17.73], [10.282, 5.511, 14.18], [1.602, 3.604, 17.832], [0.174, 3.242, 14.234], [6.85, 7.52, 17.873], [5.04, 1.884, 13.836], [5.281, 9.281, 18.222], [3.965, 9.159, 19.932], [6.853, 4.607, 15.323], [0.387, 5.612, 17.565], [1.329, 1.022, 15.212], [4.178, 7.445, 17.917]]}, "structure_after_r2SCAN": {"cell_angstrom": [10.5, 10.5, 29.0], "elements": "O O O O O O O O O Si O O Si Si O Si Si Si O O O O O O O Si O O O O O Si O O O O O O O O O O Si Si Si O Si O O O Si O O O Si Si O O Si Si Si O Si O Si Si O O Si O Si Si O Hf O O O O O O O Hf Hf O O O Hf Hf O Hf O O O Hf Hf O Hf O O O Hf O O O O O O Hf O O O O Hf O O Hf O Hf Hf O O O O Hf O Hf O O O O O Hf O Hf Hf O Hf Hf O Hf O Hf O O O O O O Ho Lu O Lu O Lu O O O Lu Lu O Lu Ho O O", "tags": "10010001001010111010110111011000110111100011001000000010111011111011000022212112122111212112221111111212121121222111112212211211122222122122212211111111111111111111", "positions_angstrom": [[2.49, 2.617, 10.174], [7.977, 2.748, 6.929], [0.426, 9.484, 7.511], [8.874, 0.659, 14.314], [2.584, 2.646, 5.801], [4.185, 0.449, 6.262], [9.515, 9.741, 5.324], [1.391, 5.808, 9.814], [2.039, 4.202, 7.828], [7.746, 1.691, 8.124], [3.89, 10.456, 13.013], [6.371, 1.012, 7.668], [2.356, 1.127, 9.549], [0.568, 9.525, 5.885], [4.244, 6.385, 12.322], [5.373, 5.222, 9.708], [0.016, 5.503, 10.731], [9.56, 9.828, 8.299], [6.361, 10.379, 10.361], [1.297, 8.131, 5.387], [8.988, 5.896, 10.13], [3.758, 0.373, 9.851], [8.597, 4.931, 5.687], [0.146, 9.71, 12.336], [7.456, 2.167, 9.646], [1.666, 3.225, 11.421], [0.085, 3.268, 6.299], [6.131, 8.167, 12.617], [6.013, 6.554, 10.418], [8.351, 9.051, 7.544], [9.152, 0.88, 8.129], [5.559, 10.349, 6.92], [4.973, 4.044, 13.529], [0.076, 6.127, 12.189], [2.138, 6.81, 7.563], [0.974, 0.543, 10.175], [9.57, 9.407, 9.852], [6.69, 1.792, 12.218], [0.232, 3.852, 10.982], [9.245, 4.48, 8.271], [2.243, 1.184, 7.954], [7.773, 6.522, 7.638], [6.017, 8.103, 14.222], [3.546, 9.75, 14.405], [9.147, 3.828, 6.763], [1.614, 5.299, 5.505], [4.206, 4.736, 12.29], [8.038, 7.598, 5.302], [1.598, 0.23, 5.552], [6.657, 4.666, 8.898], [1.607, 3.85, 6.309], [4.051, 5.562, 8.821], [10.165, 6.702, 6.667], [6.602, 9.758, 5.781], [7.284, 1.118, 10.867], [1.216, 6.734, 6.228], [1.461, 2.002, 12.484], [6.614, 6.716, 14.789], [4.95, 9.795, 9.718], [2.69, 1.112, 6.384], [5.202, 7.44, 11.502], [2.647, 4.296, 12.175], [10.215, 10.384, 10.992], [4.453, 8.546, 10.618], [1.249, 2.279, 14.086], [8.066, 5.465, 8.819], [4.939, 4.24, 10.916], [8.883, 0.907, 11.377], [8.619, 6.443, 6.266], [5.19, 9.317, 8.152], [2.451, 5.576, 8.576], [8.099, 9.102, 5.932], [4.843, 3.866, 21.689], [3.373, 7.367, 23.076], [2.078, 2.12, 23.451], [1.057, 5.648, 19.715], [4.52, 9.116, 23.502], [6.522, 5.692, 19.751], [1.044, 5.708, 15.55], [7.372, 3.868, 21.499], [9.108, 4.176, 18.566], [5.96, 5.616, 21.98], [0.709, 2.119, 21.976], [6.125, 2.119, 19.831], [8.648, 1.983, 19.736], [8.64, 5.559, 16.033], [0.71, 9.118, 21.974], [8.355, 2.343, 13.394], [9.771, 2.116, 23.503], [-0.25, 9.08, 18.108], [9.529, 7.632, 14.589], [2.078, 9.121, 23.449], [2.076, 5.622, 23.45], [3.373, 0.366, 23.079], [7.32, 3.75, 19.301], [0.613, 0.489, 17.998], [2.261, 3.781, 19.374], [9.13, 9.453, 16.45], [4.474, 8.354, 14.711], [0.931, 2.157, 19.939], [2.261, 0.292, 19.361], [2.123, 7.368, 21.492], [9.036, 7.273, 18.044], [4.518, 5.616, 23.502], [0.94, 9.034, 19.824], [7.327, 5.619, 23.456], [3.02, 10.244, 17.591], [8.188, 7.517, 15.988], [-0.407, 3.869, 21.69], [6.204, 9.139, 19.838], [-0.406, 7.369, 21.689], [9.771, 9.118, 23.502], [8.624, 7.368, 23.082], [6.73, 2.114, 14.863], [8.027, 4.244, 13.696], [5.099, 5.774, 17.884], [2.725, 2.724, 14.67], [7.622, 0.505, 15.91], [3.372, 3.866, 23.08], [7.373, 0.368, 21.497], [6.452, 0.103, 17.588], [7.329, 2.12, 23.457], [7.374, 7.367, 21.498], [-0.458, 2.32, 18.35], [8.694, 9.404, 19.355], [5.96, 2.118, 21.982], [3.608, 5.288, 19.167], [4.485, 5.497, 16.062], [3.174, 2.102, 18.727], [2.123, 0.368, 21.493], [4.845, 0.368, 21.69], [8.626, 0.367, 23.08], [-0.406, 0.368, 21.686], [0.708, 5.62, 21.976], [2.349, 7.38, 19.335], [4.52, 2.117, 23.506], [5.961, 9.118, 21.979], [7.336, 0.5, 19.382], [4.847, 7.367, 21.688], [8.623, 3.867, 23.083], [7.329, 9.12, 23.454], [7.516, 7.614, 19.379], [2.12, 3.868, 21.495], [9.77, 5.618, 23.504], [8.654, 1.642, 17.118], [1.143, 7.585, 17.643], [2.138, 8.999, 14.784], [6.927, 9.159, 15.047], [2.718, 6.964, 15.759], [2.537, 1.532, 16.55], [4.121, 0.452, 15.411], [-0.013, 9.596, 14.364], [6.358, 4.179, 17.547], [9.94, 5.461, 14.072], [1.116, 3.551, 17.675], [-0.13, 3.169, 14.066], [6.396, 7.464, 17.688], [4.726, 1.824, 13.73], [4.807, 9.227, 18.036], [3.47, 9.097, 19.759], [6.504, 4.544, 15.208], [-0.058, 5.554, 17.451], [1.005, 0.983, 15.055], [3.709, 7.391, 17.74]]}, "notes_on_the_results": {"known_limit": "Where our DFT code holds a lanthanide's 4f shell in the core, it uses pslibrary's PAW files with an added f projector. That projector was set by agreement with VASP, so a repeat in VASP isn't wholly independent. "}, "run_times": ["melt and quench of 2 cells with the learned potential PET-MAD, 64 runs (164 atoms): 2,231 to 6,120 s each on 4 vCPUs (AMD EPYC, Intel Xeon).", "r²SCAN relaxation in our DFT code, 128 runs (164 atoms): 119 to 1,340 s each on 16 vCPUs (AMD EPYC, Intel Xeon).", "HSE06 single point in our DFT code, 4 runs (164 atoms): 562 to 1,025 s each on 16 vCPUs (AMD EPYC, Intel Xeon)."]}